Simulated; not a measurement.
{"film": "amorphous In–Ga–Zn oxide (In:Ga:Zn = 2:1:1)", "defect": "one H in an oxygen vacancy", "series": "Single H atoms in oxygen vacancies in amorphous In–Ga–Zn oxide (In:Ga:Zn = 2:1:1), from site to site", "method": "Plane-wave PAW DFT in our DFT code, at the one k-point (¼, ¼, ¼) and at the film's own fixed lattice. r²SCAN found the structures, with the middle of a smooth cutoff at 330 eV in the searches and then at 540 eV. HSE06, DD-PBE0 and HISS are single points at those structures, at 510 eV. DD-PBE0 has 1/ε∞ = 0.267 of exact exchange, by the film's calculated ε∞, and HISS is a double range-separated hybrid. An even number of electrons was relaxed without spin, and then tested for a lower magnetic state in r²SCAN, but in the hybrids only at saddles with a narrow gap. \"HSE06, relaxed\" is no single point, but has each structure converged again in HSE06. At each charge DFT relaxed starting structures about the site, and for a full shell that stayed there a learned potential proposed more. The lowest form at the site was taken, which needn't be the lowest in the cell. Where hops were searched, it then settled, step by step, into any lower minimum that it reaches with its electrons kept, either over less than 0.2 eV or, if that minimum is no hop away, by a way no higher than its lowest hop. Values are for the settled form unless they say otherwise. Only forms with the H on metal were searched, and a hydroxyl beside trapped electrons may lie lower. Further electrons count as the defect's if a metal within 4.2 Å of the H has a good share of them, so their trap may be a new bond beside it. Some starts at −1 moved metals or an O by 1 to 3 Å to make room for one, and how fast such a form arises is unknown. The learned potential followed up only the first round of those starts, and only where that gave a new or lower form. A formation energy has the Fermi level at the conduction edge, counts O from ½O₂ and H from ½H₂ at rest, and has Kumagai and Oba's correction for a charge's images. A level (q/q′) is the Fermi level at which those charges tie. Levels are counted from the same method's conduction edge in the perfect cell, with its atoms at rest, so a negative one is in the gap and a positive one in the band. That edge is at Γ, from a 2×2×2 mesh. Electrons that spread over more than a quarter of the atoms are the band's, and give no value. Atoms' shares and charges, lengths and harmonic wavenumbers are r²SCAN's. A free energy adds the ideal gas and three modes for each atom that comes or goes, and no other change in the film's vibrations or edges. To see whether the glass itself had relaxed, each full shell's form was undone, with any missing O put back in the best of up to 25 holes. A form one hop away wasn't, and may include such a gain. It's the end of one of the lowest few hops, and others may end lower. In, Ga and Zn count as bonded to O within 2.65, 2.35 and 2.5 Å, and to H within 2.45, 2.2 and 2.25. A bond to O is broken or made if it passes that by 0.15 Å on both sides. Coordinates are in Å from the O, the vacant site, the H or the middle of two H.", "film's_making": "The film is modelled by 8 cubic, periodic and stoichiometric cells of 171 atoms, with no surface and no hydrogen of their own. A learned potential cooled each from a melt, at 10 K/ps from 1,900 to 700 K, at no pressure. r²SCAN relaxed the cells to zero pressure, though a cube keeps a shear stress of about 1 GPa, and aged them: it put a vacancy (neutral, and +2) or a proton at each O, or a hydride beside each metal atom, relaxed, undid that and relaxed again, and kept any form that was over 0.04 eV lower with no O–O or metal–metal bond. A wider search can still find lower ones. A sputtered or ALD film isn't made so, and its structure may differ.", "known_errors": "At 34 sites r²SCAN's search was repeated with twice the effort and another seed. Of their 60 forms, 49 kept their energy within 0.05 eV. Seven came out lower, by up to 0.4 eV (about 30% of r²SCAN's gap), and four higher, by up to 0.75. Forms in five compositions were relaxed again in cells eight times as large, in r²SCAN at the lower cutoff and with no new search. Some bare vacancies then gave their electrons to the band, and fell by 0.4 to 1.5 eV (30% of r²SCAN's gap or more), so the small cell can hold forms that a film wouldn't. They were all three neutral ones whose filled level lay within 0.3 eV of the conduction edge, three of 13 from there to 0.7, and seven of nine at +1 within 0.6, but none of 13 deeper forms. With electrons kept at the defect, 39 levels moved by 0.05 eV (root mean square; 4% of that gap), and 81 formation energies by 0.06, but 20 others, in which more than five atoms move over 0.5 Å, by 0.18 (15%). At the same structures, 16 r²SCAN levels differed in VASP by 0.04 eV, and 40 formation energies by 0.07 (root mean squares; 3 and 5% of the gap). From each method's conduction edge, 29 levels lay on average 0.57 eV higher in r²SCAN than in the RPA with G₀W₀'s edge, and 0.40 higher in HSE06 (19 and 14% of G₀W₀'s gap). DD-PBE0's and HISS's differed from the RPA's by 2 and 5% of it (root mean squares), though their gaps are 17% wider. Those tests were made before starts that rearrange the film were added at −1. With about twice the starts, that form's energy then stayed within 0.05 eV at 11 of 16 sites, fell at two, by up to 0.7 eV (about half of r²SCAN's gap), and rose at three, by up to 0.5. In cells eight times as large, 20 forms with two electrons trapped beside one H were relaxed again too. Five of the nine whose filled level lay over r²SCAN's conduction edge or within 0.3 eV of it gave them to the band, but none of 11 deeper ones. With their electrons kept, their levels moved by 0.05 eV (root mean square; 3% of r²SCAN's gap). ", "lab_check": "We found no measured thermodynamic level or formation energy of this defect in an amorphous film, so those and their trends with composition are unchecked. In crystalline ZnO, r²SCAN makes H on an O site a shallow donor, as is observed. Five of hydrogen's harmonic wavenumbers in crystalline ZnO and In₂O₃ were 5.3% from measured ones in r²SCAN (root mean square, with the stretches' anharmonicity taken out), which just misses our bar of 5%. This defect's two were 8% low and 5% high. HSE06's gap of amorphous InGaZnO₄ is 21% under measured ones, and DD-PBE0's and HISS's are 8 to 9% over.", "cell": {"atoms": "In36 Ga18 Zn18 O99", "side_Å": 13.07, "film's_density_g/cm³": 6.1}, "site": "cell 1, site 144 (In3Zn), an O that was chosen at random, apart from its cell's others", "that_O_in_the_perfect_film": {"its_metals_(and_how_many_O_each_has)": "Zn at 1.97 Å (4 O), In at 2.13 Å (5 O), In at 2.19 Å (5 O), In at 2.22 Å (5 O)", "Bader_charge_e": -1.29, "electron's_potential_energy_over_the_mean_at_O_eV": -0.47, "atoms_within_3.5_Å_xyz": "O 0.00 0.00 0.00; Zn 0.62 0.77 -1.71; In -1.95 -0.73 -0.43; In -0.76 1.55 1.35; In 1.60 -1.36 0.72; O -1.99 -0.01 2.03; O 0.99 2.66 1.17; O 0.58 -0.67 -2.98; O 0.54 -1.85 2.48; O -0.93 1.79 -2.47; O 2.25 1.77 -1.51; O 2.84 -1.27 -1.06; O -1.99 -2.62 0.22; O 2.90 -0.05 1.72; O 1.05 -3.28 -0.26; O -1.66 3.03 0.17; O -2.26 -1.01 -2.46; O -3.43 0.67 0.04"}, "cell's_gap_eV": {"r²SCAN": 1.39, "HSE06": 2.46, "DD-PBE0": 3.31, "HISS": 3.38, "HSE06, relaxed": 2.52}, "calculated_static_permittivity_in_the_correction": 13.8, "charges": [{"charge": "+1", "starting_structures": "28", "hydrogen_is": "H on metal", "hydrogen": [{"nearest_O_Å": 2.756, "its_metals": "Zn at 1.74 Å (3 O), In at 1.94 Å (4 O), In at 2.41 Å (4 O)", "Bader_charge_e": -0.49}], "from_the_chosen_site_Å": 0.33, "film's_change": {"furthest_move": "In by 0.43 Å"}, "atoms_within_3.5_Å_xyz": "H 0.00 0.00 0.00; Zn 0.74 0.62 -1.45; In -1.74 -0.83 -0.25; In -0.75 1.61 1.64; O -1.70 -0.14 2.16; O -0.74 1.66 -2.28; O 0.78 -0.81 -2.71; In 2.14 -1.75 1.03; O 1.17 2.36 1.44; O 2.38 1.58 -1.26; O -1.69 -2.69 0.44; O -3.18 0.59 0.25; O -2.05 -1.14 -2.26; O -1.47 3.03 0.33; O 0.81 -2.01 2.65", "H's_wavenumbers_cm⁻¹": [1305, 968, 569], "formation_energy_eV": {"r²SCAN": 3.6, "HSE06": 3.61, "DD-PBE0": 4.0, "HISS": 4.27, "HSE06, relaxed": 3.64}, "of_which_the_images'_correction_in_r²SCAN_eV": 0.1, "a_lower_form_one_hop_away": {"hop": "from H on metal to a hydroxyl", "barrier_in_r²SCAN_eV": 1.26, "formation_energy_eV": {"r²SCAN": 3.28, "HSE06": 3.16, "DD-PBE0": 3.57, "HISS": 3.92, "HSE06, relaxed": 3.19}}, "to_add_for_a_free_energy_eV": {"for its O, against 0.2 bar of O₂": {"100 °C": -0.39}, "for its H, against 0.05 bar of H₂": {"100 °C": 0.29, "250 °C": 0.41}, "note": "Those two gases can't be in equilibrium together. In H₂, water sets a far lower potential for O, which wasn't calculated."}}, {"charge": "0", "starting_structures": "7, of which 1 trapped their charge elsewhere in the film and 6 gave electrons to the conduction band"}, {"charge": "−1", "starting_structures": "74, of which 47 gave electrons to the conduction band, 3 trapped their charge elsewhere in the film and 2 went to another place or bonding", "hydrogen_is": "H on metal", "hydrogen": [{"nearest_O_Å": 2.868, "its_metals": "Zn at 1.73 Å (3 O), In at 1.95 Å (4 O), In at 2.28 Å (5 O)", "Bader_charge_e": -0.49}], "trapped_electrons": {"of_the_highest_filled_level": "In with 4 O has 25% (and gains 0.72 e), In with 4 O has 12% (and gains 0.40 e)", "closest_of_those_metals": "In–In at 2.90 Å, against 3.40 in the perfect film"}, "from_the_chosen_site_Å": 0.42, "film's_change": {"furthest_move": "O by 1.71 Å", "move_over_0.5_Å": "1 O, 1 Ga and 1 In", "bonds_broken": "1 In–O and 1 Ga–O", "bonds_made": "1 In–O, 2 Ga–O and 1 Zn–O"}, "atoms_within_3.5_Å_xyz": "H 0.00 0.00 0.00; Zn 0.84 0.59 -1.40; In -1.78 -0.79 -0.11; In -0.41 1.34 1.81; O -0.59 1.69 -2.24; O -1.91 -0.11 2.16; O 0.68 -0.27 2.79; O 0.88 -0.81 -2.70; O -1.37 2.74 0.49; O -1.98 -1.16 -2.16; O -1.59 -2.67 0.56; O 2.49 1.57 -1.19; O 1.28 2.53 1.44; In 2.24 -1.89 1.25; O -3.27 0.59 0.22; Zn -0.47 3.20 -1.05", "H's_wavenumbers_cm⁻¹": [1338, 966, 626], "trapped_electrons'_Kohn–Sham_level_eV": {"r²SCAN": -0.26, "HSE06": -0.82, "DD-PBE0": -1.59, "HISS": -1.3, "HSE06, relaxed": -0.93}, "formation_energy_eV": {"r²SCAN": 5.11, "HSE06": 4.81, "DD-PBE0": 4.48, "HISS": 4.9, "HSE06, relaxed": 4.77}, "of_which_the_images'_correction_in_r²SCAN_eV": 0.07, "to_add_for_a_free_energy_eV": {"for its O, against 0.2 bar of O₂": {"100 °C": -0.39}, "for its H, against 0.05 bar of H₂": {"100 °C": 0.3}, "note": "Those two gases can't be in equilibrium together. In H₂, water sets a far lower potential for O, which wasn't calculated."}}], "level_(+1/−1)_from_the_conduction_edge_eV": {"r²SCAN": 0.75, "HSE06": 0.6, "DD-PBE0": 0.24, "HISS": 0.31, "HSE06, relaxed": 0.56}, "that_level_with_the_lower_forms_one_hop_away_eV": {"r²SCAN": 0.92, "HSE06": 0.82, "DD-PBE0": 0.46, "HISS": 0.49, "HSE06, relaxed": 0.79}, "stable_charge_at_the_conduction_edge,_before_any_hop": {"r²SCAN": "+1", "HSE06": "+1", "DD-PBE0": "+1", "HISS": "+1", "HSE06, relaxed": "+1"}, "those_methods_agree_on_it": true, "formation_energy_of_this_site's_vacancy_with_no_H,_before_any_settling_elsewhere,_by_charge_eV": {"+2": {"r²SCAN": 4.47, "HSE06": 4.65, "DD-PBE0": 5.43, "HISS": 5.8, "HSE06, relaxed": 4.72}, "0": {"r²SCAN": 3.85, "HSE06": 3.63, "DD-PBE0": 3.68, "HISS": 4.09, "HSE06, relaxed": 3.62}}, "energy_of_filling_it_from_H₂,_for_each_H,_with_electrons_at_the_conduction_edge_eV": {"from charge 0 to +1": {"r²SCAN": -0.24, "HSE06": -0.01, "DD-PBE0": 0.33, "HISS": 0.19, "HSE06, relaxed": 0.02}, "from charge +2 to +1": {"r²SCAN": -0.87, "HSE06": -1.04, "DD-PBE0": -1.43, "HISS": -1.53, "HSE06, relaxed": -1.07}}, "notes": ["At charge −1, in r²SCAN, the highest filled level lies over the conduction edge or within 0.3 eV of it, so in a larger cell the band may take its electrons."], "note_on_the_runs": "A run of rough relaxations has up to four, with the time of all and the steps of the longest.", "run_times": ["rough r²SCAN relaxations of a search, in our DFT code, 14 runs (171 atoms): 64 to 415 s each on 8 vCPUs (AMD EPYC).", "relaxations with a learned potential, and not DFT, 2 runs (171 atoms): 6 to 7 s each on one shared H100.", "rough r²SCAN relaxations of a search, in our DFT code, 24 runs (171 atoms): 181 to 2,583 s each on 4 vCPUs (AMD EPYC, Intel Xeon).", "r²SCAN relaxation and single point, in our DFT code, 2 runs (171 atoms): 170 to 293 s each on 8 vCPUs (AMD EPYC).", "single points in HSE06, DD-PBE0, HISS, with the search for lower states, in our DFT code, 2 runs (171 atoms): 39 to 58 s each on one H200.", "HSE06 relaxation and single point, in our DFT code, 2 runs (171 atoms): 28 to 31 s each on one H200.", "r²SCAN force constants by finite differences, in our DFT code, 3 runs (171 atoms): 272 to 294 s each on 8 vCPUs (AMD EPYC).", "single points in HSE06, DD-PBE0, HISS, with the search for lower states, in our DFT code (171 atoms): 52 s on one H100.", "HSE06 relaxation and single point, in our DFT code (171 atoms): 29 s on one H100.", "the molecule O₂ in each method, in our DFT code (2 atoms): 291 s on 8 vCPUs (AMD EPYC).", "the molecule H₂ in each method, in our DFT code (2 atoms): 179 s on 8 vCPUs (AMD EPYC).", "r²SCAN relaxation and single point, in our DFT code (171 atoms): 13 s on one H200.", "single points in r²SCAN, HSE06, DD-PBE0, HISS, with the search for lower states, in our DFT code (171 atoms): 138 s on one H200.", "single points in HSE06, with the search for lower states, in our DFT code (171 atoms): 36 s on one H200."]}